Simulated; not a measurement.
{"reaction": "Ga(NEtMe) → GaH + MeN=CHMe", "what": "β-Hydride elimination from NEtMe in (ethylmethylamido)gallium, in the gas", "ligands": {"NEtMe": "ethylmethylamido"}, "about": "Each species is calculated as one uncharged molecule in vacuum, in its lowest form found, whatever its form in a real solid, liquid or vapour. Molecules are chosen to fill series, and some have never been made.", "series": ["β-Hydride elimination from NEtMe in M(NEtMe), in the gas", "β-Hydride elimination from X in GaX, in the gas"], "method": {"program": "The DFT code, in Gaussian basis sets, with all electrons and scalar relativity (X2C).", "structures": "Shapes, conformers and spins were searched with the learned potential OrbMol-v2. The lowest few of each spin were then relaxed in PBE0-D3(BJ), which also gave the harmonic vibrations. That used x2c-TZVPPall on C and H, and the energies' basis on other atoms.", "energies": "Single points on those structures, each with a search for lower electronic states, in x2c-TZVPPall (quadruple zeta from K on) with added diffuse functions, and with no counterpoise correction. Open shells are unrestricted, and so is a singlet where that lowers it. Each species has the spin that is lowest in ωB97M-V, which is the main method. ωB97M(2) is a double hybrid.", "CCSD(T)": "On restricted Hartree–Fock orbitals, in x2c-TZVPPall, plus MP2's change on going to x2c-QZVPPall with added diffuse functions. Hf to Hg instead have cc-pwCVTZ-PP and cc-pwCVQZ-PP, with core potentials. The valence is correlated, with any shells just under it, and the rest is frozen. It isn't extrapolated to a complete basis.", "thermal_terms": "An ideal gas at 1 bar, of rigid rotors with PBE0-D3(BJ)'s unscaled harmonic vibrations. The entropy of modes under about 100 cm⁻¹ is damped by Grimme's formula. Only one conformer counts, so entropies and free energies of floppy molecules are rough. All the methods share these terms, and the spin–orbit shift.", "charges_and_bond_orders": "Intrinsic charges and spin populations come from the DFT code's own form of intrinsic atomic orbitals, and bond orders are Wiberg–Mayer indices in similar orbitals.", "spin_orbit_coupling": "Only degenerate radicals' first-order lowering is counted, from their PBE0 orbitals, or for a free atom from the DFT code's built-in PBE atom."}, "check_against_measurements": "This kind of step is unchecked, as the check had no such case. On 16 measured enthalpies of reductive elimination (of H2, CH4, SiH4 or a halogen, mostly from groups 13 and 14), ωB97M-V is off by a mean of 11 kJ/mol (3.7%), and passes the marks that were set beforehand.", "check_of_the_search": "Of 139 random reactions that were searched again, with 2.5 times the effort and other random starts, 0 of 263 species and 2 of 32 saddles came out over 4 kJ/mol lower. The largest fall in a barrier was 41 kJ/mol (13%). The reaction enthalpies moved by a mean of 0.1 kJ/mol (0.04%). That leaves out 1 whose repeat hadn't ended.", "products_less_reactants": {"enthalpy_at_298_K_kJ_per_mol": {"ωB97M-V": 152.1, "PBE0-D3(BJ)": 165.0, "r²SCAN-D4": 165.1, "ωB97M(2)": 159.8, "CCSD(T)": 157.7}, "agreement": "The 5 values agree on its sign. They span 13 kJ/mol, or 9% of ωB97M-V's.", "its_parts_kJ_per_mol": {"ωB97M-V electronic energy": 172.4, "spin–orbit shift": 0.0, "PBE0-D3(BJ) zero-point energy": -24.3, "heating to 298 K": 4.0}, "PBE0-D3(BJ)_entropy_at_298_K_J_per_mol_K": 145, "ωB97M-V_Gibbs_energy_at_1_bar_kJ_per_mol": {"298 K": 109, "500 K": 79, "700 K": 49}, "D3(BJ)_dispersion's_part_of_PBE0's_value_kJ_per_mol": 11.2}, "barrier": {"path": "One step, in the reactant's spin, in which a hydrogen moves from the ligand's β carbon to the centre, through a four-membered ring. No other mechanism was searched, and one may be faster.", "search": "It's the lowest found in 16 tries with the learned potential OrbMol-v2, refined in PBE0-D3(BJ). It was followed downhill to both sides in PBE0-D3(BJ) too.", "check_against_measurements": "This reaction counts as unchecked, as the check had too few cases like it. A check on 9 measured activation energies (of β-hydride elimination from alkyls of B, Al and Ga, and of the decay of SiH4, Si2H6 and GeH4) missed its marks, as only 5 gave a saddle in PBE0. With ωB97M-V added for such saddles, 9 of the same cases give one, and ωB97M-V is off by a mean of 10 kJ/mol (6.3%), and most on Si2H6, whose saddle lies under its products. Its changes between like molecules are 83% off, and too few are clear for a verdict.", "notes": ["In enthalpy the saddle lies below the separate products, so parting those takes more than this barrier."], "from_the_separate_reactants_to_the_saddle_without_tunnelling": {"enthalpy_at_298_K_kJ_per_mol": {"ωB97M-V": 135.5, "PBE0-D3(BJ)": 132.0, "r²SCAN-D4": 120.9, "ωB97M(2)": 138.5, "CCSD(T)": 136.2}, "agreement": "The 5 values agree on its sign. They span 18 kJ/mol, or 13% of ωB97M-V's.", "its_parts_kJ_per_mol": {"ωB97M-V electronic energy": 153.9, "spin–orbit shift": 0.0, "PBE0-D3(BJ) zero-point energy": -18.5, "heating to 298 K": 0.1}, "PBE0-D3(BJ)_entropy_at_298_K_J_per_mol_K": 6, "ωB97M-V_Gibbs_energy_at_1_bar_kJ_per_mol": {"298 K": 134, "500 K": 133, "700 K": 131}, "D3(BJ)_dispersion's_part_of_PBE0's_value_kJ_per_mol": 1.5}, "saddle_in_PBE0-D3(BJ)": {"imaginary_wavenumber_cm⁻¹": 258, "breaking": [{"bond": "C–H", "length_Å": 1.972, "order": 0.14}, {"bond": "Ga–N", "length_Å": 2.219, "order": 0.44}], "forming": [{"bond": "Ga–H", "length_Å": 1.73, "order": 0.71}], "moving_hydrogen's_intrinsic_charge_e": -0.18, "centre's_intrinsic_charge_e": 0.21, "atoms_Å": "Ga 0.000 0.000 0.000; C 0.523 -0.883 3.012; C 1.502 -0.734 1.898; N 1.399 -1.501 0.844; C 2.554 -1.514 -0.041; H -0.475 -1.109 2.624; H 0.815 -1.735 3.635; H 0.479 0.011 3.631; H 0.694 0.950 1.268; H 2.420 -0.177 2.103; H 3.305 -2.208 0.344; H 3.036 -0.530 -0.143; H 2.258 -1.860 -1.032"}}, "rates": {"method": "Transition-state theory for this one path, with no tunnelling or recrossing. It's capped where the step or its reverse would outrun the collisions of hard spheres 5 Å across. It's the forward rate alone, in the high-pressure limit, so a small molecule at a reactor's pressure can be far slower, and a surface far faster. The rates aren't checked against measurements, and an error of 10 kJ/mol changes one 8-fold at 300 °C. The methods share their entropies, whose error can be tenfold too, and isn't in the spread.", "200 °C": {"log10_of_the_rate_per_s": {"ωB97M-V": -1.7, "PBE0-D3(BJ)": -1.3, "r²SCAN-D4": -0.7, "ωB97M(2)": -2.0, "CCSD(T)": -1.7}, "spread_across_methods_in_powers_of_ten": 1.2, "in_ωB97M-V": {"set_by": "the saddle", "ΔH_kJ_per_mol": 136, "log10_of_the_prefactor_of_exp(−ΔH/RT)_per_s": 13.3}}, "300 °C": {"log10_of_the_rate_per_s": {"ωB97M-V": 1.0, "PBE0-D3(BJ)": 1.4, "r²SCAN-D4": 2.4, "ωB97M(2)": 0.8, "CCSD(T)": 1.0}, "spread_across_methods_in_powers_of_ten": 1.6, "in_ωB97M-V": {"set_by": "the saddle", "ΔH_kJ_per_mol": 136, "log10_of_the_prefactor_of_exp(−ΔH/RT)_per_s": 13.4}}, "400 °C": {"log10_of_the_rate_per_s": {"ωB97M-V": 3.0, "PBE0-D3(BJ)": 3.2, "r²SCAN-D4": 4.1, "ωB97M(2)": 2.7, "CCSD(T)": 2.9}, "spread_across_methods_in_powers_of_ten": 1.4, "in_ωB97M-V": {"set_by": "the saddle", "ΔH_kJ_per_mol": 136, "log10_of_the_prefactor_of_exp(−ΔH/RT)_per_s": 13.5}}}, "species": [{"species": "Ga(NEtMe)", "name": "(ethylmethylamido)gallium", "formula": "C3H8GaN", "spin": "singlet", "spins_tried": ["singlet", "triplet"], "starts_relaxed": {"by the learned potential": 30, "by DFT, until clearly higher": 4}, "in_PBE0-D3(BJ)": {"bonds_to_the_centre": [{"ligand": "NEtMe", "count": 1, "distances_Å": {"Ga–N": 1.881}, "bond_order": 1.05, "relaxed_force_constant_N_per_m": 265, "ligand's_intrinsic_charge_e": -0.31}], "centre's_charge_e": {"intrinsic": 0.31, "Bader": 0.57}, "dipole_moment_D": 0.87, "highest_filled_level_eV": -5.99, "orbital_gap_eV": 4.86, "zero_point_energy_kJ_per_mol": 286.5, "entropy_at_298_K_J_per_mol_K": 349, "strongest_harmonic_infrared_bands_[cm⁻¹,km/mol]": [[1061, 59], [1197, 45], [1270, 68], [2949, 88], [2964, 198]], "atoms_Å": "Ga 0.000 0.000 0.000; C 0.654 1.506 2.692; C 1.852 1.532 1.765; N 1.592 0.855 0.524; C 2.713 0.867 -0.377; H -0.210 1.998 2.236; H 0.372 0.479 2.943; H 0.872 2.024 3.627; H 2.140 2.579 1.575; H 2.716 1.076 2.275; H 3.596 0.371 0.052; H 3.014 1.889 -0.650; H 2.469 0.343 -1.308"}}, {"species": "GaH", "name": "gallium monohydride", "formula": "HGa", "spin": "singlet", "spins_tried": ["singlet", "triplet"], "starts_relaxed": {"by the learned potential": 14, "by DFT, until clearly higher": 2}, "in_PBE0-D3(BJ)": {"bonds_to_the_centre": [{"ligand": "H", "count": 1, "distances_Å": {"Ga–H": 1.674}, "bond_order": 0.96, "relaxed_force_constant_N_per_m": 145, "ligand's_intrinsic_charge_e": -0.2}], "centre's_charge_e": {"intrinsic": 0.2, "Bader": 0.51}, "dipole_moment_D": 0.47, "highest_filled_level_eV": -5.97, "orbital_gap_eV": 4.27, "zero_point_energy_kJ_per_mol": 9.4, "entropy_at_298_K_J_per_mol_K": 200, "strongest_harmonic_infrared_bands_[cm⁻¹,km/mol]": [[1572, 852]], "atoms_Å": "Ga 0.000 0.000 0.000; H -1.279 0.527 0.943"}}, {"species": "MeN=CHMe", "name": "N-methylethanimine", "formula": "C3H7N", "smiles": "CC=NC", "spin": "singlet"}], "run_times": ["search over shapes, conformers and spins, with the learned potential OrbMol-v2, 3 runs (2 to 13 atoms): 13 to 28 s each on 4 vCPUs (AMD EPYC, Intel Xeon).", "PBE0-D3(BJ) relaxations and vibrations, in the DFT code, 3 runs (2 to 13 atoms): 15 to 186 s each on 4 vCPUs (AMD EPYC).", "single points in four functionals, with PBE0's charges and bond orders, in the DFT code, 4 runs (2 to 13 atoms): 22 to 100 s each on 4 vCPUs (AMD EPYC).", "CCSD(T) in a triple-zeta basis, and MP2 in a quadruple-zeta one, in the DFT code, 2 runs (13 atoms): 37 to 40 s each on 16 vCPUs (AMD EPYC).", "CCSD(T) in a triple-zeta basis, and MP2 in a quadruple-zeta one, in the DFT code (2 atoms): 5 s on 4 vCPUs (AMD EPYC).", "CCSD(T) in a triple-zeta basis, and MP2 in a quadruple-zeta one, in the DFT code (11 atoms): 12 s on 8 vCPUs (AMD EPYC).", "search for the saddle point, with the learned potential OrbMol-v2 (13 atoms): 169 s on 4 vCPUs (AMD EPYC).", "PBE0-D3(BJ) saddle search and vibrations, in the DFT code (13 atoms): 407 s on 4 vCPUs (AMD EPYC)."]}